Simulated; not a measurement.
{"formula": "CsAgTc2O8", "space_group": "C2/m", "property": "band gap", "method": {"name": "HSE06, without phonons or spin–orbit coupling, but for the values that name the coupling", "program": "dft", "known_error": "In our tests on 25 oxides of early transition metals to which it gave 2 to 4 eV, HSE06 missed the measured gap, mostly an edge of absorption, by 0.4 eV on average, and was usually too wide."}, "notes": ["Coordinates of k are in the reciprocal axes of the conventional cell."], "caution": "The crystal's structure or ground state is in some doubt; see the notes after the results.", "values": {"band_gap_eV": 3.35, "gap_type": "indirect", "valence_top_at": "zone-boundary point k = (0.5, 0.5, 0)", "conduction_bottom_at": "zone-boundary point k = (0.5, 0.5, −0.5)", "least_direct_gap_eV": 3.39, "least_direct_gap_at": "zone-boundary point k = (0.5, 0.5, −0.5)", "band_gap_with_spin_orbit_eV": 3.31}, "structure": {"cell": {"a": 10.344, "b": 5.874, "c": 7.824, "beta": 116.43}, "sites": [["Cs", "2a", 0, 0, 0], ["Ag", "2d", 0, 0.5, 0.5], ["Tc", "4i", 0.2211, 0, 0.6697], ["O", "4i", 0.1578, 0, 0.4272], ["O", "4i", 0.406, 0, 0.7739], ["O", "8j", 0.1583, 0.2392, 0.7367]], "relaxed_in": "r²SCAN", "starting_structure": "a calculated one from the Alexandria database"}, "ground_state": {"method": "r²SCAN", "program": "dft", "energy_above_hull_meV_per_atom": 23, "band_gap_eV": 2.25, "magnetic_order": "none"}, "notes_on_the_results": {"notes": ["The gap with spin–orbit coupling is HSE06's, less the 0.04 eV that the coupling takes from the gap in r²SCAN on this structure.", "The remaining notes are on the crystal's structure and ground state.", "The crystal's relaxation moved far from the starting structure."]}, "run_times": {"this_property": ["HSE06 single point with band energies (12 atoms, 48 k-points, bands at 3 k-points): 17 s on 16 vCPUs (Intel Xeon).", "r²SCAN+SOC single point with band energies (12 atoms, 48 k-points, with a search for the band edges over many further k-points): 17 s on 16 vCPUs (Intel Xeon).", "Together these used 9.1 vCPU-minutes.", "Of these, the runs added for a study of the band edges with spin–orbit coupling (methods run: r²SCAN+SOC) used 4.5 vCPU-minutes.", "A calculation may also rest on runs that weren't added for it."]}}